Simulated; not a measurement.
{"formula": "PrCo2In", "space_group": "Pmma", "property": "surface energy and work function", "of": {"face": "(1 0 0)", "termination": "half a plane of Co, with PrCoIn at 1.29 Å beneath it as cut"}, "method": {"name": "r²SCAN on a slab", "program": "our DFT code", "known_error": "In our r²SCAN tests on four faces of Fe and Ni, work functions were 0.25 to 1.0 eV too low, and Fe's mean surface energy matched measurement; other magnets' are untested."}, "notes": ["The slab was started in the crystal's magnetic order, and no other was tried at the face.", "The surface stress is rough: in our test on one face of a metal, it went from 0.8 to 1.9 N/m with the mesh and the thickness.", "The moments are sizes, for each element's outermost atoms, however deep those lie. Each is within a sphere whose radius is about 0.4 of its atom's shortest bond, so a change in that bond at the face changes the value by that alone.", "The cut leaves half of one plane on each side, and a face that ends in a whole plane can have very different values.", "The cut breaks 13.1 Co–Co (2.45 to 2.79 Å), 13.1 Pr–Co (3.12 to 3.30 Å), 13.1 Pr–In (3.29 Å), 3.3 Co–In (2.80 Å) and 3.3 Pr–Pr (3.96 Å) bonds per nm², for the two new faces together.", "The slab is bare and stoichiometric. A learned potential (PET-OMat) chose its cut and starting positions, from which r²SCAN relaxed it. A reconstruction may have been missed, and no other thickness was tried.", "The remaining notes are on the crystal's structure and ground state.", "Pr is calculated as trivalent, with its 4f electrons held in the core, so their moment and levels are left out. Its PAW file is pslibrary's, regenerated with an added f projector that was set by agreement with VASP.", "r²SCAN puts the magnetic metals Cr, Fe and Co too low in energy beside many of their compounds, so one that has been made can seem unstable, most of all where that element is among its competing phases.", "r²SCAN can give a metal moments that are too large, or that the real one lacks, and can choose the wrong order."], "caution": "The crystal's structure or ground state is in some doubt; see the notes after the results.", "values": {"surface_energy_J_per_m2": 1.26, "work_function_eV": 3.61, "tensile_surface_stress_averaged_over_directions_N_per_m": 1.8, "outer_atoms_move_out_from_slab_middle_A": {"Co": -0.42}, "moment_within_spheres_of_topmost_atoms_μB": {"Co": 2.05}, "their_moment_within_spheres_in_the_crystal_μB": {"Co": 2.03}}, "structure": {"cell": {"a": 5.172, "b": 4.034, "c": 7.543}, "sites": [["Pr", "2e", 0.25, 0, 0.3015], ["Co", "2b", 0, 0.5, 0], ["Co", "2e", 0.25, 0, 0.9304], ["In", "2f", 0.25, 0.5, 0.6714]], "relaxed_in": "r²SCAN", "starting_structure": "a calculated one from the Materials Project", "slab": {"atoms": 32, "thickness_A": 10.3, "surface_cell": {"a": 4.03, "b": 15.09, "gamma": 90.0}}}, "ground_state": {"method": "r²SCAN", "program": "our DFT code", "energy_above_hull_meV_per_atom": 89, "magnetic_order_without_4f_moments": "ferromagnetic", "kind_of_order_is_decided_in_this_method": false}, "notes_on_the_results": {"notes": ["Another cut of this face gives 1.29 J/m², as the mean of its two sides.", "The remaining notes are on the crystal's structure and ground state.", "The magnetic order is undecided, since the lowest states are too close to rank with confidence."]}, "run_times": {"this_property": ["The learned potential PET-OMat, first guess at the structure, which DFT may not use (8 atoms): 11 s on 4 vCPUs (AMD EPYC).", "The learned potential PET-OMat, screening and relaxations of candidate slabs, 3 runs (at most 96 atoms): from 46 s (1 face) to 4.5 min (14 faces) on 16 vCPUs, summing to 6.1 min.", "Our DFT code, r²SCAN relaxation in a fixed cell, 4 runs (spin-polarised, cell with vacuum): from 18 s (16 atoms, 63 k-points, 4 steps) to 5.0 min (24 atoms, 36 k-points, 6 steps) on 16 vCPUs, summing to 13 min.", "Our DFT code, r²SCAN single point, 8 runs (spin-polarised): from 26 s (16 atoms, 154 k-points, cell with vacuum) to 2.1 min (24 atoms, 84 k-points, cell with vacuum) on 16 vCPUs, summing to 9.2 min.", "Together these used 7.5 vCPU-hours.", "These runs were for 4 cuts of its faces together."]}}